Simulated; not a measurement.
{"formula": "Pb(IO3)2", "space_group": "Pbcn", "property": "phonon spectrum", "method": {"name": "harmonic phonons by finite displacements in r²SCAN+rVV10", "program": "The DFT code for the forces and phonopy 4.13 for the interpolation, with our own scripts for the force constants and sums", "known_error": "In our tests of r²SCAN on insulators without moments, the highest optical frequency at Γ, without any longitudinal shift, was typically 1.3% from the measured one (91 crystals) and the entropy at 298 K 1.2% (62), with nine in ten within about 6 and 4%, but one soft polar mode was 30% too low."}, "notes": ["The force constants are from frozen waves at 8 distinct wavevectors, on a superlattice that is at least 11 Å across.", "The LO–TO splitting is from Born charges and ε∞ found by perturbation theory with r²SCAN.", "The sums over the modes are given whether or not the crystal survives to each temperature, and leave out anharmonicity and thermal expansion.", "An instability between the calculated wavevectors could be missed, as could a weak one to a uniform strain.", "The Debye temperature is that of a Debye spectrum with the same mean frequency, and can lie far from the usual one, which rests on the sound waves.", "The dispersion's lines are in the reciprocal axes of the conventional cell, and run from Γ up to the wave that doubles the primitive cell. A point with * is interpolated, which is least sure for the lowest branches, and can make a real mode imaginary. At ζ = 0 the longitudinal modes have their shift for that direction. Only the lowest and the highest modes are listed, and … stands for the rest.", "Wavevectors q are in the reciprocal axes of the conventional cell.", "The vibrations are calculated without spin–orbit coupling, which can shift them with such heavy atoms.", "The remaining notes are on the crystal's structure and ground state.", "The gap in r²SCAN+rVV10 is typically 20 to 30% too narrow, by our tests.", "With spin–orbit coupling a gap in r²SCAN+rVV10 is usually too narrow, so it needn't be nearer the real one than the gap without."], "caution": "Some of these results are doubtful; see the notes after them.", "values": {"has_imaginary_modes": false, "highest_frequency_cm-1": 793, "optical_frequencies_at_gamma_cm-1": [34, 37, 44, 48, 53, 55, 56, 58, 67, 72, 74, 75, 77, 77, 77, 84, 88, 92, 94, 100, 105, 119, 126, 129, 129, 129, 134, 135, 136, 136, 138, 143, 154, 159, 159, 161, 162, 170, 172, 172, 178, 179, 185, 190, 191, 191, 205, 215, 226, 228, 234, 234, 235, 251, 256, 262, 266, 284, 291, 300, 316, 319, 321, 328, 335, 336, 336, 355, 360, 364, 365, 366, 368, 377, 377, 385, 393, 396, 411, 416, 423, 642, 649, 652, 653, 653, 668, 670, 672, 678, 687, 697, 699, 702, 703, 704, 742, 742, 763, 764, 778, 779, 781, 781, 785], "frequencies_at_zone_boundary_cm-1": {"q = (1/2, 0, 0)": [22, 22, 22, 22, 36, 36, 48, 48, 54, 54, 64, 64, 73, 73, 76, 76, 77, 77, 90, 90, 90, 90, 114, 114, 123, 123, 131, 131, 131, 131, 135, 135, 143, 143, 152, 152, 158, 158, 162, 162, 168, 168, 174, 174, 186, 186, 191, 191, 196, 196, 219, 219, 232, 232, 235, 235, 257, 257, 265, 265, 288, 288, 311, 311, 320, 320, 330, 330, 338, 338, 361, 361, 365, 365, 366, 366, 380, 380, 391, 391, 402, 402, 421, 421, 644, 644, 653, 653, 669, 669, 673, 673, 682, 682, 702, 702, 702, 702, 742, 742, 763, 763, 779, 779, 780, 780, 784, 784], "q = (0, 1/2, 1/2)": [37, 37, 37, 37, 56, 56, 56, 56, 67, 67, 67, 67, 79, 79, 79, 79, 83, 83, 83, 83, 106, 106, 106, 106, 117, 117, 117, 117, 129, 129, 129, 129, 132, 132, 132, 132, 159, 159, 159, 159, 163, 163, 163, 163, 202, 202, 202, 202, 212, 212, 212, 212, 240, 240, 240, 240, 256, 256, 256, 256, 314, 314, 314, 314, 325, 325, 325, 325, 338, 338, 338, 338, 347, 347, 347, 347, 401, 401, 401, 401, 407, 407, 407, 407, 650, 650, 650, 650, 669, 669, 669, 669, 688, 688, 688, 688, 720, 720, 720, 720, 768, 768, 768, 768, 774, 774, 774, 774], "q = (1/2, 1/2, 1/2)": [37, 37, 37, 37, 55, 55, 55, 55, 67, 67, 67, 67, 79, 79, 79, 79, 82, 82, 82, 82, 108, 108, 108, 108, 114, 114, 114, 114, 131, 131, 131, 131, 132, 132, 132, 132, 159, 159, 159, 159, 164, 164, 164, 164, 202, 202, 202, 202, 212, 212, 212, 212, 241, 241, 241, 241, 256, 256, 256, 256, 314, 314, 314, 314, 325, 325, 325, 325, 338, 338, 338, 338, 347, 347, 347, 347, 401, 401, 401, 401, 407, 407, 407, 407, 650, 650, 650, 650, 669, 669, 669, 669, 687, 687, 687, 687, 720, 720, 720, 720, 768, 768, 768, 768, 774, 774, 774, 774], "q = (0, 0, 1/2)": [43, 43, 44, 44, 55, 55, 57, 57, 65, 65, 66, 66, 82, 82, 86, 86, 87, 87, 95, 95, 97, 97, 98, 98, 105, 105, 114, 114, 121, 121, 123, 123, 125, 125, 125, 125, 156, 156, 166, 166, 167, 167, 183, 183, 203, 203, 205, 205, 214, 214, 219, 219, 236, 236, 240, 240, 246, 246, 251, 251, 310, 310, 312, 312, 314, 314, 316, 316, 337, 337, 338, 338, 355, 355, 359, 359, 400, 400, 408, 408, 410, 410, 420, 420, 668, 668, 669, 669, 681, 681, 683, 683, 686, 686, 698, 698, 720, 720, 725, 725, 762, 762, 763, 763, 767, 767, 768, 768], "q = (1/2, 0, 1/2)": [44, 44, 44, 44, 57, 57, 57, 57, 65, 65, 65, 65, 84, 84, 84, 84, 90, 90, 90, 90, 98, 98, 98, 98, 111, 111, 111, 111, 122, 122, 122, 122, 125, 125, 125, 125, 158, 158, 158, 158, 177, 177, 177, 177, 205, 205, 205, 205, 215, 215, 215, 215, 238, 238, 238, 238, 249, 249, 249, 249, 310, 310, 310, 310, 315, 315, 315, 315, 338, 338, 338, 338, 357, 357, 357, 357, 403, 403, 403, 403, 416, 416, 416, 416, 669, 669, 669, 669, 681, 681, 681, 681, 692, 692, 692, 692, 723, 723, 723, 723, 763, 763, 763, 763, 768, 768, 768, 768], "q = (0, 1/2, 0)": [46, 46, 48, 48, 50, 50, 52, 52, 67, 67, 69, 69, 84, 84, 89, 89, 91, 91, 94, 94, 95, 95, 99, 99, 105, 105, 108, 108, 111, 111, 121, 121, 133, 133, 136, 136, 156, 156, 157, 157, 182, 182, 187, 187, 198, 198, 203, 203, 204, 204, 217, 217, 223, 223, 240, 240, 242, 242, 254, 254, 286, 286, 303, 303, 321, 321, 340, 340, 341, 341, 344, 344, 359, 359, 379, 379, 382, 382, 396, 396, 404, 404, 413, 413, 662, 662, 670, 670, 681, 681, 692, 692, 696, 696, 697, 697, 704, 704, 718, 718, 748, 748, 755, 755, 784, 784, 790, 790], "q = (1/2, 1/2, 0)": [46, 46, 47, 47, 48, 48, 55, 55, 67, 67, 69, 69, 84, 84, 88, 88, 93, 93, 93, 93, 97, 97, 98, 98, 104, 104, 108, 108, 111, 111, 122, 122, 134, 134, 135, 135, 155, 155, 157, 157, 183, 183, 187, 187, 199, 199, 203, 203, 205, 205, 211, 211, 229, 229, 237, 237, 244, 244, 253, 253, 286, 286, 304, 304, 321, 321, 337, 337, 343, 343, 344, 344, 359, 359, 379, 379, 383, 383, 396, 396, 404, 404, 413, 413, 662, 662, 670, 670, 682, 682, 692, 692, 696, 696, 697, 697, 704, 704, 718, 718, 748, 748, 754, 754, 785, 785, 789, 789]}, "dispersion_cm-1": {"(ζ, 0, 0)": {"ζ = 0": [0, 0, 0, 34, 37, 44, 48, 53, 55, 56, 58, 67, 72, 74, 75, 77, 77, "…", 779, 781, 781, 782, 785], "ζ = 1/4*": [11, 12, 18, 31, 31, 47, 48, 50, 54, 54, 58, 69, 69, 76, 76, 77, "…", 780, 780, 780, 783, 785], "ζ = 1/2": [22, 22, 22, 22, 36, 36, 48, 48, 54, 54, 64, 64, 73, 73, 76, 76, 77, 77, 90, 90, 90, 90, 114, 114, 123, 123, 131, 131, 131, 131, 135, 135, "…", 742, 742, 763, 763, 779, 779, 780, 780, 784, 784]}, "(0, ζ, 0)": {"ζ = 0": [0, 0, 0, 34, 37, 44, 48, 53, 55, 56, 58, 67, 72, 74, 77, 77, 77, "…", 779, 781, 781, 785, 785], "ζ = 1/4*": [31, 31, 40, 40, 42, 44, 50, 52, 62, 66, 70, 71, 72, 72, 74, "…", 764, 782, 783, 785, 793], "ζ = 1/2": [46, 46, 49, 49, 50, 50, 52, 52, 67, 67, 69, 69, 84, 84, 89, 89, 91, 91, 95, 95, 95, 95, 99, 99, 105, 105, 108, 108, 111, 111, "…", 718, 718, 748, 748, 755, 755, 784, 784, 790, 790]}, "(0, 0, ζ)": {"ζ = 0": [0, 0, 0, 34, 37, 44, 48, 55, 56, 58, 67, 71, 72, 74, 75, 77, 77, "…", 779, 781, 781, 783, 785], "ζ = 1/4*": [28, 30, 37, 38, 45, 45, 45, 47, 63, 70, 71, 72, 72, 74, 81, "…", 766, 773, 775, 776, 777], "ζ = 1/2": [43, 43, 44, 44, 55, 55, 57, 57, 65, 65, 66, 66, 82, 82, 86, 86, 87, 87, 95, 95, 97, 97, 98, 98, 105, 105, 114, 114, 121, 121, "…", 725, 725, 762, 762, 763, 763, 767, 767, 768, 768]}}, "density_of_states": {"bin_width_cm-1": 40, "percent_of_modes": [2, 11, 12, 10, 7, 8, 5, 4, 9, 4, 5, 0, 0, 0, 0, 0, 6, 7, 4, 6]}, "mean_frequency_cm-1": 313, "mean_frequency_by_element_cm-1": {"Pb": 72, "I": 198, "O": 392}, "debye_temperature_of_the_mean_frequency_K": 601, "widest_gap_cm-1": 212, "branch_groups": [{"branches": 60, "range_cm-1": [0, 271], "kinetic_energy_percent": {"O": 47, "I": 33, "Pb": 20}}, {"branches": 24, "range_cm-1": [284, 430], "kinetic_energy_percent": {"O": 93}}, {"branches": 24, "range_cm-1": [642, 793], "kinetic_energy_percent": {"O": 89, "I": 11}}], "zero_point_energy_meV_per_atom": 58.2, "vibrational_free_energy_meV_per_atom": {"50 K": 58, "100 K": 54, "200 K": 40, "298 K": 17, "600 K": -91, "1000 K": -289}, "vibrational_entropy_J_per_K_mol_atoms": {"50 K": 3.4, "100 K": 9.1, "200 K": 18.7, "298 K": 26.1, "600 K": 41.3, "1000 K": 53.5}, "isochoric_heat_capacity_J_per_K_mol_atoms": {"50 K": 5.6, "100 K": 11.0, "200 K": 16.8, "298 K": 19.9, "600 K": 23.3, "1000 K": 24.3}, "isochoric_specific_heat_at_298_K_J_per_g_K": 0.321, "mean_on_site_force_constant_N_per_m": {"Pb": 86, "I": 576, "O": 194}, "rms_displacement_along_one_axis_at_298_K_Å": {"Pb": 0.114, "I": 0.087, "O": 0.117}, "rms_displacement_along_one_axis_at_0_K_Å": {"Pb": 0.038, "I": 0.035, "O": 0.065}, "rms_displacement_by_axis_at_298_K_Å": {"Pb": {"a": 0.12, "b": 0.104, "c": 0.116}, "I": {"a": 0.085, "b": 0.086, "c": 0.089}, "O": {"a": 0.114, "b": 0.12, "c": 0.118}}}, "measured": ["Measured on Pb(IO3)2 (phase not stated): standard entropy 74.8 cal/(mol K) (298 K).", "Measured on Pb(IO3)2 (phase not stated): standard entropy 312.96 J/(mol K), or 34.773 J/(K·mol of atoms).", "Measured on Pb(IO3)2 (phase not stated): standard entropy 313 J/(mol K) (298 K)."], "structure": {"cell": {"a": 16.692, "b": 5.52, "c": 6.013}, "sites": [["Pb", "4c", 0, 0.2464, 0.25], ["I", "8d", 0.1625, 0.2445, 0.7028], ["O", "8d", 0.0695, 0.1024, 0.6037], ["O", "8d", 0.113, 0.4057, 0.9312], ["O", "8d", 0.2087, 0.0059, 0.3538]], "relaxed_in": "r²SCAN+rVV10", "starting_structure": "a calculated one from the Materials Project"}, "ground_state": {"method": "r²SCAN+rVV10", "program": "dft", "energy_above_hull_meV_per_atom": 0, "magnetic_order": "none"}, "notes_on_the_results": {"notes": ["The optical frequencies at Γ are without the shift of the longitudinal modes, which takes none above the highest.", "The zone's boundary is listed only where a wave doubles the cell. The softest mode there has 43% of its kinetic energy on Pb, 41% on I and 16% on O, and moves the atoms mostly along b. Pb moves furthest.", "The displacements are rough, since they rest on long waves that slide layers, chains or molecules past one another.", "The remaining notes are on the crystal's structure and ground state.", "The ground state's band edges weren't searched for again with spin–orbit coupling, so its gap with that may be too wide."]}, "run_times": {"this_property": ["r²SCAN+rVV10 single point, 127 runs: from 25 s (36 atoms, 64 k-points) to 3.0 min (72 atoms, 32 k-points) on 16 vCPUs, summing to 3.6 h.", "r²SCAN DFPT permittivity and Born charges with their ground state (36 atoms, 18 k-points, further k-points of its own for the field's response): 90 s on 16 vCPUs (Intel Xeon).", "phonopy, phonon spectrum and thermal properties from given force constants (36 atoms): 6 s on 4 vCPUs (AMD EPYC).", "phonopy, phonon density of states from given force constants (36 atoms): 2 s on 4 vCPUs (AMD EPYC).", "phonopy, phonon dispersion from given force constants (36 atoms): 2 s on 4 vCPUs (AMD EPYC).", "Together these used 58 vCPU-hours."]}}